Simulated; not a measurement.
{"formula": "Sc2Cr3Si4", "space_group": "P4_12_12", "property": "magnetic ground state among collinear orders", "method": {"name": "r²SCAN", "program": "dft", "known_error": "On metals of V to Ni other than oxides and halides in our tests, it told rightly whether a magnet has a net moment or is an antiferromagnet in 82 of 96, made strong magnets' net moments 14% too large on average, and gave moments to 13 of 22 that have no magnetic order. Its competing phases and elements may have used one too. Put on one zero, their energies agreed within 0.13 meV per atom in nine of ten, but about one magnetic run in fifty ended in another state."}, "notes": ["The moments are spins alone, and a site's is that within a sphere whose radius is about 0.4 of its atom's shortest bond.", "A label such as Cr1 counts that element's sites, in the structure's order.", "r²SCAN can give a metal moments that are too large, or that the real one lacks, and can choose the wrong order."], "caution": "Some of these results are doubtful; see the notes after them.", "values": {"magnetic_order": "antiferromagnetic", "kind_of_order_is_decided_in_this_method": true, "net_moment_μB_per_formula_unit": 0.0, "site_moments_μB": {"Cr1": [2.23, -2.23], "Cr2": [1.67, -1.67]}, "list_of_orders": [{"order": "the ground state's order (spins opposed in all of the Cr1–Cr2 pairs at 2.86 Å and none at 2.91 Å)", "energy_meV_per_magnetic_atom": -40}, {"order": "spins opposed in none of the Cr1–Cr2 pairs at 2.86 Å and all at 2.91 Å", "energy_meV_per_magnetic_atom": -21}, {"order": "spins opposed in 1/4 of the Cr1–Cr2 pairs at 2.86 Å and half at 2.91 Å", "energy_meV_per_magnetic_atom": -14.6}, {"order": "spins opposed in 1/4 of the Cr1–Cr2 pairs at 2.86 Å and 1/4 at 2.91 Å", "energy_meV_per_magnetic_atom": -10.8}, {"order": "parallel spins (1.2 to 1.8 μB on Cr)", "energy_meV_per_magnetic_atom": 0}]}, "structure": {"cell": {"a": 6.527, "c": 12.246}, "sites": [["Sc", "8b", 0.0046, 0.3368, 0.2195], ["Cr", "4a", 0.1651, 0.1651, 0], ["Cr", "8b", 0.0006, 0.1746, 0.6189], ["Si", "8b", 0.0294, 0.2841, 0.8106], ["Si", "8b", 0.123, 0.7981, 0.9304]], "relaxed_in": "r²SCAN", "starting_structure": "a calculated one from the Open Quantum Materials Database"}, "ground_state": {"method": "r²SCAN", "program": "dft", "energy_above_hull_meV_per_atom": 0}, "notes_on_the_results": {"notes": ["By their coarse meshes of k-points, the list's energies can be several meV off.", "Spins are opposed in all of the Cr1–Cr2 pairs at 2.86 Å and in none at 2.91 Å.", "This is the lowest state found from 30 collinear starts. The list's distances and energies, per Cr, are from rougher runs with fewer k-points, on one structure close to the final one. With the two compared states relaxed and with the full k-points, this state lies 11.9 meV per Cr below parallel spins. The list leaves out further states, from +6.6 up."]}}